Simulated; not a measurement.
{"formula": "Tl9GdTe6", "space_group": "I4/m", "property": "refractive index and optical absorption", "method": {"name": "r²SCAN+rVV10 by independent particles, moved to HSE06's gap, without excitons, local fields, phonons or spin–orbit coupling", "program": "dft", "known_error": "We have no test on magnets, and in our tests on 54 other crystals with direct gaps over 1.2 eV, it missed the refractive index measured below the gap by 3% on average."}, "notes": ["Spin–orbit coupling, which is left out, may change the gap and this spectrum.", "The onsets share the error of HSE06's gap. In our tests on 56 compounds of Tl, Pb or Bi, HSE06 without spin–orbit coupling missed the measured gap by 0.5 eV on average, and was usually too wide.", "Coordinates of k are in the reciprocal axes of the conventional cell.", "The remaining notes are on the crystal's structure and ground state.", "Without spin–orbit coupling, a narrow gap in r²SCAN+rVV10 of a compound of Sb, Te, Hg or Tl can be too wide as well as too narrow.", "With spin–orbit coupling a gap in r²SCAN+rVV10 is usually too narrow, so it needn't be nearer the real one than the gap without.", "r²SCAN+rVV10 can choose the wrong magnetic order, or give one to a crystal that really has none."], "caution": "The crystal's structure or ground state is in some doubt; see the notes after the results.", "structure": {"cell": {"a": 8.886, "c": 13.161}, "sites": [["Tl", "2a", 0, 0, 0], ["Tl", "16i", 0.1392, 0.3456, 0.1602], ["Gd", "2b", 0, 0, 0.5], ["Te", "4e", 0, 0, 0.264], ["Te", "8h", 0.1762, 0.6502, 0]], "relaxed_in": "r²SCAN+rVV10", "starting_structure": "a calculated one from the Materials Project"}, "values": {"refractive_index_at_long_wavelengths": 3.94, "electronic_permittivity": 15.5, "refractive_index_at_589_nm": 5.23, "refractive_index_at_589_nm_by_polarisation": {"across c": 5.14, "along c": 5.42}, "birefringence_at_long_wavelengths": 0.057, "birefringence_at_589_nm": 0.279, "abbe_number": null, "onset_of_direct_absorption_at_1_per_μm_eV": 1.41, "onset_above_band_gap_eV": 0.68, "onset_of_direct_absorption_at_10_per_μm_eV": 1.66, "direct_absorption_at_589_nm_per_μm": 41, "efficiency_of_an_ideal_solar_cell_0.5_μm_thick_by_direct_absorption_percent": 13.7}, "ground_state": {"method": "r²SCAN+rVV10", "program": "dft", "energy_above_hull_meV_per_atom": 0, "magnetic_order": "ferromagnetic", "kind_of_order_is_decided_in_this_method": false}, "notes_on_the_results": {"notes": ["Every transition is moved up by 0.10 eV, which makes the least direct gap 1.04 eV, as in HSE06. The band gap in HSE06 is 0.72 eV, and without phonons nothing is absorbed between the two.", "The transition across r²SCAN+rVV10's least direct gap, at a point near k = (0, 0, 0.26), is forbidden or nearly so: its Kane energy 2|p|²/m is under 0.01 eV. The first transition at that point whose mean Kane energy is 1 eV or more lies 0.52 eV higher.", "Direct absorption that is under 1 per μm, but can still matter in a thick piece, begins at the least direct gap of 1.04 eV.", "The polarisations' onsets lie close together: their spread, from where one reaches 1 per μm to where all do, is 0.06 eV.", "Up to 8 eV, the mean ε₂, smoothed, has a peak of 25 at 2.5 eV.", "Light of 589 nm lies above the direct gap, so the index there is the real part of a complex one, which we haven't tested and which can change fast with the wavelength. The mean index doesn't rise from 656 nm to 486, where it is 5.56 and 4.44, so it has no Abbe number.", "Sunlight (AM1.5G) offers 59.3 mA/cm² above the band gap of 0.72 eV, of which a film 500 nm thick on a mirror, with no reflection at its front, absorbs 34.3 by direct transitions. With only the radiative loss of a perfect absorber with that gap, a film's efficiency would be 13.7%. With so indirect a gap a real film also absorbs with a phonon's help, as silicon does, and could be far more efficient.", "In a magnet one shift for all transitions is crude, and those within an ion's own shell, which colour many such crystals, are missing. With Tl, spin–orbit coupling could lower the edge by anything from almost nothing to about 1.2 eV, depending on which states form it. If p, d or f levels of Tl and Te form a band edge, spin–orbit coupling mixes them, which can brighten a weak or forbidden transition, though not one that parity forbids. r²SCAN+rVV10 misplaces the f levels of Gd, so the transitions from or to them are unreliable.", "The remaining notes are on the crystal's structure and ground state.", "The magnetic order is undecided, since the lowest states are too close to rank with confidence. The spins lie 8.9 Å or more apart and hardly couple, so they would be paramagnetic at all but the lowest temperatures."]}, "run_times": {"this_property": ["HSE06 single point with band energies (16 atoms, 16 k-points, bands at 6 k-points, spin-polarised): 3.1 min on 16 vCPUs (Intel Xeon).", "PBEsol+U single point, 2 runs (16 atoms, 2×2×2 k-mesh, spin-polarised): 12 to 17 s each on 4 vCPUs (AMD EPYC).", "PBEsol+U search for the lowest filling of the orbitals (16 atoms, 2×2×2 k-mesh, spin-polarised, light settings): 13 s on 4 vCPUs (AMD EPYC).", "HSE06 single point with band energies (16 atoms, 16 k-points, bands at 6 k-points, spin-polarised): 5.5 min on 32 vCPUs (AMD EPYC).", "r²SCAN+rVV10 single point with independent-particle optics, 2 runs (16 atoms, 128 k-points, spin-polarised): 98 s (1 k-point for the optics, 39 empty bands) and 16 min (102 empty bands) on 16 vCPUs (AMD EPYC).", "Together these used 8.5 vCPU-hours."]}}